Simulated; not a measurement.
{"formula": "Pb2O3", "space_group": "Pnma", "property": "infrared spectrum", "method": {"name": "r²SCAN, from the harmonic vibrations at Γ and the Born charges", "program": "dft", "known_error": "In our tests of r²SCAN on 200 measured infrared and Raman lines of 41 crystals, half of the frequencies were within 1.6% and nine in ten within 7%, soft ones worst, but no intensity was compared with a measurement."}, "notes": ["By symmetry, the optical modes are 7Ag + 5B1g + 7B2g + 5B3g, seen in Raman spectra alone; 9B1u + 7B2u + 9B3u, seen in infrared spectra alone; and 8Au, seen in neither.", "Only a few kinds of bond are examined in naming a mode's motion, so it may also stretch others.", "The lines are at their harmonic, transverse frequencies, and a negative one is imaginary. Stability away from Γ wasn't calculated. Intensities are areas, averaged over directions and for a mole of the formula as it's written. A relative one has the largest as 100, and is null where symmetry forbids the line. Brackets give the direction of the field that is absorbed. Only the main shares of the kinetic energy are given.", "The values leave out spin–orbit coupling."], "caution": "Some of these results are doubtful; see the notes after them.", "structure": {"cell": {"a": 6.019, "b": 8.48, "c": 5.877}, "sites": [["Pb", "4a", 0, 0, 0], ["Pb", "4c", 0.0369, 0.25, 0.4972], ["O", "4c", 0.4715, 0.25, 0.5945], ["O", "8d", 0.1974, 0.5427, 0.6909]], "relaxed_in": "r²SCAN", "starting_structure": "a calculated one from the Open Quantum Materials Database"}, "values": {"infrared_active_lines": 25, "strongest_line_cm-1": null, "as_calculated_for_the_unstable_structure": {"strongest_line_cm-1": 277, "its_intensity_km_per_mol": 629, "total_intensity_km_per_mol": 4940, "highest_polar_longitudinal_frequency_cm-1": 555, "lines": [{"frequency_cm-1": -53, "symmetry": "B2u (∥ b)", "relative_intensity": 91, "raman_active": false, "kinetic_energy": "O 66%, Pb 34%"}, {"frequency_cm-1": 30, "symmetry": "B3g", "relative_intensity": null, "raman_active": true, "kinetic_energy": "Pb 84%, O 16%"}, {"frequency_cm-1": 52, "symmetry": "B1u (∥ c)", "relative_intensity": 0, "raman_active": false, "kinetic_energy": "Pb 98%"}, {"frequency_cm-1": 55, "symmetry": "B3u (∥ a)", "relative_intensity": 4, "raman_active": false, "kinetic_energy": "Pb 94%"}, {"frequency_cm-1": 56, "symmetry": "Au", "relative_intensity": null, "raman_active": false, "kinetic_energy": "Pb 96%"}, {"frequency_cm-1": 57, "symmetry": "Ag", "relative_intensity": null, "raman_active": true, "kinetic_energy": "Pb 91%"}, {"frequency_cm-1": 58, "symmetry": "B1u (∥ c)", "relative_intensity": 61, "raman_active": false, "kinetic_energy": "Pb 50%, O 50%"}, {"frequency_cm-1": 61, "symmetry": "B2g", "relative_intensity": null, "raman_active": true, "kinetic_energy": "Pb 97%"}, {"frequency_cm-1": 65, "symmetry": "Ag", "relative_intensity": null, "raman_active": true, "kinetic_energy": "Pb 92%"}, {"frequency_cm-1": 73, "symmetry": "Au", "relative_intensity": null, "raman_active": false, "kinetic_energy": "Pb 81%, O 19%"}, {"frequency_cm-1": 74, "symmetry": "B2g", "relative_intensity": null, "raman_active": true, "kinetic_energy": "Pb 98%"}, {"frequency_cm-1": 78, "symmetry": "B3u (∥ a)", "relative_intensity": 31, "raman_active": false, "kinetic_energy": "Pb 82%, O 18%"}, {"frequency_cm-1": 80, "symmetry": "B2u (∥ b)", "relative_intensity": 0, "raman_active": false, "kinetic_energy": "Pb 94%"}, {"frequency_cm-1": 85, "symmetry": "B1g", "relative_intensity": null, "raman_active": true, "kinetic_energy": "Pb 90%"}, {"frequency_cm-1": 90, "symmetry": "Au", "relative_intensity": null, "raman_active": false, "kinetic_energy": "Pb 96%"}, {"frequency_cm-1": 122, "symmetry": "Au", "relative_intensity": null, "raman_active": false, "kinetic_energy": "O 82%, Pb 18%"}, {"frequency_cm-1": 126, "symmetry": "B1u (∥ c)", "relative_intensity": 41, "raman_active": false, "kinetic_energy": "Pb 61%, O 39%"}, {"frequency_cm-1": 127, "symmetry": "B2u (∥ b)", "relative_intensity": 37, "raman_active": false, "kinetic_energy": "Pb 73%, O 27%"}, {"frequency_cm-1": 133, "symmetry": "B1g", "relative_intensity": null, "raman_active": true, "kinetic_energy": "O 92%"}, {"frequency_cm-1": 137, "symmetry": "B1u (∥ c)", "relative_intensity": 0, "raman_active": false, "kinetic_energy": "O 59%, Pb 41%"}, {"frequency_cm-1": 144, "symmetry": "B3u (∥ a)", "relative_intensity": 22, "raman_active": false, "kinetic_energy": "Pb 74%, O 26%"}, {"frequency_cm-1": 153, "symmetry": "B2g", "relative_intensity": null, "raman_active": true, "kinetic_energy": "O 100%"}, {"frequency_cm-1": 155, "symmetry": "B3u (∥ a)", "relative_intensity": 81, "raman_active": false, "kinetic_energy": "Pb 53%, O 47%"}, {"frequency_cm-1": 157, "symmetry": "Ag", "relative_intensity": null, "raman_active": true, "kinetic_energy": "O 88%"}, {"frequency_cm-1": 160, "symmetry": "B2u (∥ b)", "relative_intensity": 0, "raman_active": false, "kinetic_energy": "Pb 92%"}, {"frequency_cm-1": 166, "symmetry": "Au", "relative_intensity": null, "raman_active": false, "kinetic_energy": "Pb 91%"}, {"frequency_cm-1": 171, "symmetry": "B1u (∥ c)", "relative_intensity": 1, "raman_active": false, "kinetic_energy": "Pb 88%"}, {"frequency_cm-1": 181, "symmetry": "B3u (∥ a)", "relative_intensity": 23, "raman_active": false, "kinetic_energy": "Pb 72%, O 28%"}, {"frequency_cm-1": 182, "symmetry": "B3g", "relative_intensity": null, "raman_active": true, "kinetic_energy": "O 84%, Pb 16%"}, {"frequency_cm-1": 186, "symmetry": "Ag", "relative_intensity": null, "raman_active": true, "kinetic_energy": "O 96%"}, {"frequency_cm-1": 196, "symmetry": "B3u (∥ a)", "relative_intensity": 0, "raman_active": false, "kinetic_energy": "O 83%, Pb 17%"}, {"frequency_cm-1": 203, "symmetry": "B1u (∥ c)", "relative_intensity": 5, "raman_active": false, "kinetic_energy": "Pb 60%, O 40%"}, {"frequency_cm-1": 228, "symmetry": "B2g", "relative_intensity": null, "raman_active": true, "kinetic_energy": "O 97%"}, {"frequency_cm-1": 241, "symmetry": "Ag", "relative_intensity": null, "raman_active": true, "kinetic_energy": "O 99%", "motion": "stretches Pb–O"}, {"frequency_cm-1": 253, "symmetry": "Au", "relative_intensity": null, "raman_active": false, "kinetic_energy": "O 88%", "motion": "stretches Pb–O"}, {"frequency_cm-1": 258, "symmetry": "B1g", "relative_intensity": null, "raman_active": true, "kinetic_energy": "O 99%", "motion": "stretches Pb–O"}, {"frequency_cm-1": 276, "symmetry": "B2g", "relative_intensity": null, "raman_active": true, "kinetic_energy": "O 99%", "motion": "stretches Pb–O"}, {"frequency_cm-1": 277, "symmetry": "B1u (∥ c)", "relative_intensity": 100, "raman_active": false, "kinetic_energy": "O 93%", "motion": "stretches Pb–O"}, {"frequency_cm-1": 277, "symmetry": "B2u (∥ b)", "relative_intensity": 54, "raman_active": false, "kinetic_energy": "O 89%", "motion": "stretches Pb–O"}, {"frequency_cm-1": 286, "symmetry": "B3u (∥ a)", "relative_intensity": 0, "raman_active": false, "kinetic_energy": "O 94%", "motion": "stretches Pb–O"}, {"frequency_cm-1": 299, "symmetry": "Ag", "relative_intensity": null, "raman_active": true, "kinetic_energy": "O 100%", "motion": "stretches Pb–O"}, {"frequency_cm-1": 320, "symmetry": "B3g", "relative_intensity": null, "raman_active": true, "kinetic_energy": "O 100%", "motion": "stretches Pb–O"}, {"frequency_cm-1": 322, "symmetry": "B1u (∥ c)", "relative_intensity": 0, "raman_active": false, "kinetic_energy": "O 98%", "motion": "stretches Pb–O"}, {"frequency_cm-1": 327, "symmetry": "B1g", "relative_intensity": null, "raman_active": true, "kinetic_energy": "O 100%", "motion": "stretches Pb–O"}, {"frequency_cm-1": 335, "symmetry": "Ag", "relative_intensity": null, "raman_active": true, "kinetic_energy": "O 100%", "motion": "stretches Pb–O"}, {"frequency_cm-1": 339, "symmetry": "B3g", "relative_intensity": null, "raman_active": true, "kinetic_energy": "O 100%", "motion": "stretches Pb–O"}, {"frequency_cm-1": 358, "symmetry": "B3u (∥ a)", "relative_intensity": 5, "raman_active": false, "kinetic_energy": "O 92%", "motion": "stretches Pb–O"}, {"frequency_cm-1": 364, "symmetry": "B2g", "relative_intensity": null, "raman_active": true, "kinetic_energy": "O 100%", "motion": "stretches Pb–O"}, {"frequency_cm-1": 476, "symmetry": "Au", "relative_intensity": null, "raman_active": false, "kinetic_energy": "O 97%", "motion": "stretches Pb–O"}, {"frequency_cm-1": 480, "symmetry": "B2u (∥ b)", "relative_intensity": 59, "raman_active": false, "kinetic_energy": "O 96%", "motion": "stretches Pb–O"}, {"frequency_cm-1": 491, "symmetry": "B3u (∥ a)", "relative_intensity": 90, "raman_active": false, "kinetic_energy": "O 96%", "motion": "stretches Pb–O"}, {"frequency_cm-1": 496, "symmetry": "B2u (∥ b)", "relative_intensity": 15, "raman_active": false, "kinetic_energy": "O 97%", "motion": "stretches Pb–O"}, {"frequency_cm-1": 503, "symmetry": "B1u (∥ c)", "relative_intensity": 62, "raman_active": false, "kinetic_energy": "O 97%", "motion": "stretches Pb–O"}, {"frequency_cm-1": 504, "symmetry": "Au", "relative_intensity": null, "raman_active": false, "kinetic_energy": "O 97%", "motion": "stretches Pb–O"}, {"frequency_cm-1": 516, "symmetry": "B1g", "relative_intensity": null, "raman_active": true, "kinetic_energy": "O 99%", "motion": "stretches Pb–O"}, {"frequency_cm-1": 559, "symmetry": "B2g", "relative_intensity": null, "raman_active": true, "kinetic_energy": "O 100%", "motion": "stretches Pb–O"}, {"frequency_cm-1": 571, "symmetry": "B3g", "relative_intensity": null, "raman_active": true, "kinetic_energy": "O 100%", "motion": "stretches Pb–O"}]}}, "ground_state": {"method": "r²SCAN", "program": "dft", "energy_above_hull_meV_per_atom": 59, "magnetic_order": "none"}, "notes_on_the_results": {"notes": ["The second strongest line, at 53i cm⁻¹, is 91% as strong as the strongest, so a small error could make them change places. No line or strength counts as a value, since the structure is unstable.", "The Born charges, as means over directions and each element's atoms, are 4.20 for Pb and −2.80 for O. A line's dipole needn't follow from the mean Born charges, since their principal values run from 2.88 to 5.31 for Pb and from −3.40 to −2.16 for O.", "An imaginary frequency means that in r²SCAN the crystal would distort along that vibration. Moving the atoms along the vibration at 53i cm⁻¹ would lower the space group to Pna2_1.", "The remaining notes are on the crystal's structure and ground state.", "Another structure of this formula, one from the Materials Project in space group P2_1/c, lies 50 meV per atom below the crystal.", "At its size, the gap in r²SCAN is typically 20 to 40% too narrow, by our tests, and can be under half the real one."]}, "run_times": {"this_property": ["r²SCAN DFPT Γ-point phonons, permittivity and Born charges with their ground state (20 atoms, 144 k-points, further k-points of its own for the field's response): 2.5 min on 16 vCPUs (Intel Xeon)."]}}